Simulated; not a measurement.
{"material": "amorphous As₂₂Ge₁₄Se₆₄", "nominal_atomic_percent": {"As": 22.0, "Ge": 14.0, "Se": 64.0}, "how_its_cells_were_made": "A learned potential (a NEP) cooled 6 melts of about 100 atoms (starting temperature 1200 K) at 0.7 K/ps, under 0.3 GPa, and another, PET-MAD, annealed them. VASP, in r²SCAN+rVV10 without spin, then relaxed each glass's atoms and volume at 0 K. The melts were cooled under a load, which was chosen to bring six trial glasses near their measured densities. So fast a quench leaves more disorder than a real glass has, and the composition may really crystallise or unmix.", "cell": "Number 1 of 6. One cell's values scatter about the glass's.", "atoms_in_the_cell": {"As": 22, "Ge": 14, "Se": 64}, "structure": {"method": "A learned potential's quench, last relaxed in r²SCAN+rVV10 by our DFT code.", "cubic_cell_side_angstrom": 14.541, "positions_angstrom": {"As": [[11.18, 1.07, 5.64], [11.3, 8.92, 5.07], [4.44, 3.44, 13.12], [5.54, 10.15, 8.57], [9.07, 14.47, 4.92], [7.93, 4.9, 0.29], [0.55, 13.57, 5.55], [1.78, 8.12, 3.28], [8.54, 10.03, 12.32], [11.51, 6.07, 14.09], [13.87, 2.4, 4.15], [1.91, 5.68, 0.89], [12.44, 5.62, 7.45], [2.5, 2.61, 2.27], [9.44, 9.95, 1.35], [3.82, 10.71, 11.52], [10.47, 3.47, 5.38], [4.25, 8.29, 0.04], [9.13, 12.79, 9.92], [6.5, 0.92, 2.39], [13.9, 11.57, 6.49], [2.6, 3.84, 11.46]], "Ge": [[0.62, 1.3, 11.75], [1.51, 8.04, 12.58], [6.4, 6.66, 7.64], [10.52, 11.97, 6.78], [12.74, 14.2, 12.59], [10.43, 12.96, 14.27], [12.88, 6.67, 11.25], [9.33, 6.86, 3.04], [2.6, 12.25, 8.26], [7.09, 12.03, 12.63], [6.07, 3.36, 5.65], [7.51, 3.45, 8.79], [3.43, 14.31, 3.56], [7.32, 2.65, 12.23]], "Se": [[4.88, 11.78, 13.46], [2.53, 1.74, 4.55], [9.89, 6.97, 5.34], [12.96, 1.23, 10.82], [0.5, 7.48, 0.1], [8.3, 10.09, 3.51], [4.27, 2.59, 7.02], [10.25, 12.38, 4.44], [0.79, 5.93, 3.0], [13.48, 7.96, 5.46], [9.24, 6.23, 13.3], [2.71, 7.83, 5.5], [10.84, 9.71, 7.32], [12.42, 13.08, 7.71], [9.4, 4.66, 2.23], [3.17, 0.49, 1.31], [9.06, 10.36, 10.02], [4.12, 6.49, 1.63], [8.92, 0.79, 2.69], [1.67, 10.41, 12.57], [1.72, 5.47, 8.12], [5.9, 3.09, 3.3], [14.27, 4.2, 8.1], [10.99, 8.16, 1.89], [0.08, 2.66, 1.89], [2.78, 5.54, 6.02], [5.73, 13.93, 4.08], [1.13, 3.08, 13.24], [8.57, 2.62, 14.25], [11.26, 11.5, 1.39], [11.58, 0.47, 14.5], [2.23, 12.38, 4.24], [8.25, 5.71, 8.81], [4.64, 6.72, 9.26], [2.36, 1.76, 10.23], [8.81, 2.3, 10.42], [12.49, 4.64, 12.34], [14.43, 9.48, 3.9], [12.03, 8.14, 12.91], [7.25, 8.03, 2.85], [8.48, 12.88, 7.59], [11.09, 3.67, 7.75], [1.8, 14.32, 7.44], [6.88, 13.28, 10.62], [3.65, 7.03, 12.59], [7.86, 2.23, 6.78], [4.46, 11.56, 6.91], [5.13, 3.54, 9.04], [0.5, 13.83, 13.0], [3.59, 8.72, 8.62], [12.4, 4.34, 4.24], [6.91, 8.89, 7.01], [6.22, 4.74, 12.03], [0.79, 10.69, 8.17], [6.73, 8.52, 11.87], [8.08, 13.29, 14.43], [6.3, 5.7, 5.45], [5.36, 1.33, 12.37], [11.46, 12.23, 12.23], [0.53, 7.27, 10.58], [6.64, 8.08, 14.21], [12.28, 0.72, 3.56], [11.64, 7.01, 9.28], [3.3, 12.83, 10.47]]}}, "density": {"method": "The volume that VASP's r²SCAN+rVV10 gave after the learned potential's quench.", "known_error": "It was about 4% under the measured density in 32 chalcogenide glasses and films.", "g_per_cm3": 4.17}, "thermal_conductivity": {"method": "Calculated by the harmonic theory of Allen and Feldman, in r²SCAN+rVV10 without spin, by our plane-wave PAW DFT code. That relaxed the cell's atoms again at its volume, to 0.003 eV/Å, and found its force constants by perturbation theory, at 300 eV and Γ. They were interpolated to 4×4×4 wavevectors, with the long-ranged forces of the Born charges. A mode's diffusivity sums its couplings to the others by the heat flux, and we gave that sum's delta function a Gaussian's standard deviation of 0.4 meV, which is four spacings of the lower half of the modes. The modes have Bose–Einstein statistics, and the structure is frozen at every temperature. Anharmonicity, the long free paths of sound waves, any electrons' heat and a film's interfaces are left out.", "known_error": "It usually reads low, and it failed its check on changes. For about 35 chalcogenide glasses and films at room temperature, it gave a median of about 0.75 of the measured value, and 0.6 to 1.15 for eight in ten. Most bulk selenides read about 0.7, as did Ge₂Sb₂Te₅, the best-measured film, while one laboratory's films and two Te-rich glasses mostly read high. It followed the changes among bulk Ge–Ga–Se glasses, but among like tellurides it did worse than assuming none. Other temperatures are unchecked, and many such glasses soften or crystallise below 600 K.", "at_300_k_w_per_m_k": 0.143, "along_x_y_and_z_at_300_k_w_per_m_k": [0.176, 0.123, 0.13], "by_temperature_w_per_m_k": {"100 K": 0.126, "150 K": 0.135, "200 K": 0.14, "250 K": 0.142, "300 K": 0.143, "400 K": 0.144, "500 K": 0.145, "600 K": 0.145}}, "dielectric_response": {"method": "Perturbation theory in r²SCAN+rVV10 by our DFT code, on one shifted k-point, with the ions' part from the harmonic modes at Γ. One soft mode can dominate that part in a cell.", "known_error": "These weren't checked against measurements, and defect levels in a quenched cell's gap can inflate them. In 99 chalcogenide cells the electronic constant was a median 6% above that of a method in VASP, and the static one 9%.", "electronic_dielectric_constant": 6.74, "static_dielectric_constant": 8.94, "mean_born_charges_e": {"As": 1.47, "Ge": 2.41, "Se": -1.03}}, "run_times": ["r²SCAN+rVV10 relaxation, perturbation theory with a field and Allen–Feldman sums in our DFT code (100 atoms): 1,329 s on 16 vCPUs (AMD EPYC)."]}